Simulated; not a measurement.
{"formula": "NiCu3", "space_group": "P4/mmm", "property": "plasma frequency and Fermi velocity", "method": {"name": "r²SCAN", "program": "The DFT code and BoltzTraP2 26.3.1", "known_error": "In our tests on 28 metals, its plasma frequencies missed the measured ones by 13% in the median and were mostly too high, most of all in the magnets Fe and FeSn, at 1.7 and 2.6 times the measured."}, "notes": ["BoltzTraP2 interpolated the bands from 420 irreducible k-points. The sums over the Fermi surface are at 300 K, without spin–orbit coupling. The plasma frequency is Drude's, unscreened. All electrons are taken to have one mean free path λ, which isn't calculated. Correlations that make electrons heavier are left out."], "structure": {"cell": {"a": 2.509, "c": 7.075}, "sites": [["Ni", "1a", 0, 0, 0], ["Cu", "1b", 0, 0, 0.5], ["Cu", "2h", 0.5, 0.5, 0.2452]], "relaxed_in": "r²SCAN", "starting_structure": "a calculated one from the Alexandria database"}, "values": {"plasma_frequency_eV": 6.45, "rms_fermi_velocity_1e5_m_per_s": 5.89, "resistivity_times_mean_free_path_1e-16_ohm_m2": 7.31, "lowest_plasma_frequency_eV": 6.45, "highest_plasma_frequency_eV": 6.46, "resistivity_times_mean_free_path_along_best_axis_1e-16_ohm_m2": 6.81, "resistivity_times_mean_free_path_along_worst_axis_1e-16_ohm_m2": 8.57}, "ground_state": {"method": "r²SCAN", "program": "dft", "energy_above_hull_meV_per_atom": 29, "magnetic_order": "none"}, "notes_on_the_results": {"notes": ["The plasma frequency is 6.45 eV in the ab plane and 6.46 along c, with a root mean square of 6.45.", "The resistivity times λ is 6.81 × 10⁻¹⁶ Ω m² in the ab plane and 8.57 along c, with a harmonic mean of 7.31."]}, "run_times": {"this_property": ["r²SCAN single point with band energies, 3 runs (4 atoms, 968 k-points): from 9 s (bands at 164 k-points) to 11 s (bands at 320 k-points) on 4 vCPUs (AMD EPYC), summing to 30 s.", "BoltzTraP2, band interpolation and Boltzmann transport, 2 runs (4 atoms, 6 bands): 14 s (420 irreducible k-points) and 16 s (164 irreducible k-points) on 4 vCPUs (Intel Xeon).", "Together these used 4.0 vCPU-minutes."]}}